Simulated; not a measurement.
{"formula": "HgTeCl", "space_group": "C2/m", "property": "one free layer's structure and bands, and the energy to peel it off the crystal", "method": {"name": "r²SCAN+rVV10, with HSE06 for the gap that is marked so", "program": "dft", "known_error": "In our tests its exfoliation energies lay within the wide scatter of measurements for three crystals and 35% under the one measurement for a fourth, the gaps of 11 monolayers were on average a fifth narrower than tunnelling spectra give on a substrate (which itself narrows them), and the ionisation energies of three dichalcogenides were within 0.15 eV of the usual values on a substrate, so that with the narrow gaps their affinities came out 0.4 to 0.6 eV too large, while wide-gap BN's ionisation energy was 1.5 eV too small. Those tests were all without HSE06."}, "notes": ["X lies along the layer's a, and Y along its b.", "The layer's other figures leave out spin–orbit coupling.", "The shortest contact between the crystal's layers is Te–Cl.", "The layer was relaxed with about 14 Å of vacuum between its images, keeping its symmetry, and wasn't tested for distortions or unstable vibrations. Its cell is converged to about 0.3% by its stress, with any steps made between relaxations in fixed cells.", "The space group and the ground state are the bulk crystal's, as are the sizes of the errors in the later notes, though their warnings about the method hold for the layer too."], "caution": "Some of these results are doubtful; see the notes after them.", "structure": {"free_layer": {"layer_group_in_its_standard_setting": "p2/m11", "cell": {"a": 4.577, "b": 7.074, "gamma": 90.0}, "columns": ["element", "x", "y", "height_Å"], "atoms": [["Hg", 0.0, 0.2243, -0.923], ["Hg", 0.0, 0.7756, 0.923], ["Te", 0.5, 0.4412, -1.311], ["Te", 0.5, 0.5588, 1.311], ["Cl", 0.0, 0.8801, -1.66], ["Cl", 0.0, 0.1199, 1.66]], "relaxed_in": "r²SCAN+rVV10"}, "bulk_crystal": {"cell": {"a": 11.507, "b": 4.602, "c": 7.063, "beta": 95.31}, "sites": [["Hg", "4i", 0.0946, 0, 0.2868], ["Te", "4i", 0.3842, 0, 0.9228], ["Cl", "4i", 0.1415, 0, 0.6461]], "relaxed_in": "r²SCAN+rVV10", "starting_structure": "a calculated one from the Alexandria database"}}, "values": {"exfoliation_energy_meV_per_Å2": 25.6, "exfoliation_energy_meV_per_atom": 139, "layer_band_gap_eV": 1.6, "layer_gap_is_direct": null, "layer_least_direct_gap_eV": 1.61, "layer_least_direct_gap_at": "a point 0.4 of the way from Γ to Y", "layer_band_gap_hse06_eV": 2.08, "layer_band_gap_with_spin_orbit_eV": 1.56, "layer_ionisation_energy_eV": 5.6, "layer_electron_affinity_eV": 4.0, "layer_magnetic_order": "none", "layer_thickness_between_outermost_nuclei_Å": 3.32, "layer_strain_when_freed_percent": {"least": -0.5, "greatest": 0.1}, "layer_spacing_in_the_crystal_Å": 5.73, "shortest_contact_between_layers_Å": 3.26}, "ground_state": {"method": "r²SCAN+rVV10", "program": "dft", "energy_above_hull_meV_per_atom": 48, "magnetic_order": "none"}, "notes_on_the_results": {"notes": ["The layer's gap comes out indirect, with its valence top at Γ and its conduction bottom at a point 0.4 of the way from Γ to Y, but by under 0.1 eV, too little for the method to settle.", "In HSE06, by the DFT code, at the same positions and without spin–orbit coupling, the layer's gap is 2.08 eV, direct or nearly so. The crystal's gap in HSE06 is 1.26 eV.", "In the DFT code's r²SCAN+rVV10, the layer's gap is 1.56 eV with spin–orbit coupling and 1.60 eV without.", "The remaining notes are on the crystal's structure and ground state.", "The crystal's relaxation began in space group P-1 with 6 atoms in the primitive cell, and ended within 0.03 Å of the higher symmetry of space group C2/m.", "At its size, the gap in r²SCAN+rVV10 is typically 20 to 40% too narrow, by our tests, and can be under half the real one."]}, "run_times": {"this_property": ["r²SCAN+rVV10 single point, 9 runs (6 atoms, 245 k-points): 6 to 16 s each on 16 vCPUs, summing to 82 s.", "r²SCAN+rVV10 single point, 3 runs (6 atoms, cell with vacuum): from 10 s (12 k-points) to 21 s (35 k-points) on 4 vCPUs (Intel Xeon), summing to 43 s.", "r²SCAN+rVV10 relaxation in a fixed cell, 5 runs (6 atoms, 35 k-points, cell with vacuum): from 7 s to 15 s (both of those: 4 steps) on 16 vCPUs, summing to 52 s.", "r²SCAN+rVV10 single point with band energies, 2 runs (6 atoms, bands at 45 k-points, cell with vacuum): 9 s (20 k-points) and 11 s (16 k-points) on 16 vCPUs.", "r²SCAN+rVV10 single point with band energies, 4 runs (6 atoms, cell with vacuum): from 20 s (20 k-points, bands at 20 k-points) to 34 s (16 k-points, bands at 20 k-points) on 4 vCPUs (Intel Xeon), summing to 1.9 min.", "HSE06 single point with band energies, 2 runs (6 atoms, bands at 6 k-points): 13 s (18 k-points, cell with vacuum) and 15 s (90 k-points) on 16 vCPUs (AMD EPYC).", "r²SCAN+rVV10+SOC single point with band energies (6 atoms, 12 k-points, bands at 13 k-points, cell with vacuum): 16 s on 16 vCPUs (Intel Xeon).", "Together these used 63 vCPU-minutes."]}}